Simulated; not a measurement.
{"case": "As in place of Si at the interface of Pt₂Si(001) on Si(001)", "method": "The results below are calculated by density functional theory, and not measured. Each follows the name of its functional. The learned potential PET-MAD relaxed 223 starting structures. From its lowest and displacements of the best, r²SCAN in our DFT code (PAW, 500 eV, Gaussian smearing of 0.1 eV) relaxed 20 to 0.02 eV/Å on a shifted 3×3 k-mesh, and gave the listed sites' values on 6×6. The slab has a dipole correction. Its two ends are held, at the distance that PET-MAD's relaxation or else the clean cell gave, unless r²SCAN's stress across it was over 0.3 GPa and so reset that. HSE06, also in our DFT code, ran on the whole cell at r²SCAN's structures. Its value is its difference from r²SCAN on 4×4, added to r²SCAN's. Taking that on 3×3 instead moves the energies and shifts that are given by up to 0.03 eV. Band edges are the bulk crystal's in the same functional, placed in the cell by the potential at its atoms. For the lower density, only each region's lowest site, and any undistorted rival of a distorted one, were relaxed again by r²SCAN in a wider cell, with spin where they had it and values on 3×3. The meshes leave a change of under about 0.03 eV between the densities unresolved. A site has spin only where a moment is given. Nothing has spin–orbit coupling.", "check_against_measurements": "This method failed its check against measurements: r²SCAN missed 14 segregation and partition energies at silicides and germanides by 0.46 eV (root mean square), against 0.28 eV for guessing zero, though nearly all of those rest on one study each and about half weren't at equilibrium. Its shifts at the lowest site missed 22 measured changes in the effective barrier, mostly at unknown densities of dopant, by 0.26 eV, against 0.29 eV for guessing no change, and had the right sign for only 11 of the 15 that were 0.1 eV or more. No measurement tested the segregation energy from the semiconductor's interior, which site is lowest, the barriers themselves, or any value in HSE06 or at the lower density.", "numerical_checks": "In 24 cases at contacts, r²SCAN single points in VASP came within 0.08 eV of our DFT code's for one segregation energy each and any shift, and a finer k-mesh moved those by up to 0.04 eV. A longer search found no lower site for that energy but for a form of Se in Si that only a dense sheet can take. A slab thinner by a fifth moved four dopants' energies at one contact by up to 0.07 eV from the semiconductor's interior and 0.13 eV from the metal's.", "limits": "This is one ordered interface at 0 K, with one dopant atom in each cell. It has no steps, dislocations, vacancies, clusters or second phases, which can dominate a real sample, and nothing tests whether so much of the dopant would dissolve.", "interface": "Calculated figures here are r²SCAN's, unless another method is named. Pt₂Si (ThH₂ type, space group I4/mmm, with a = 3.94 and c = 5.96 Å before straining) is laid with its (001) face on Si(001), and its [1 0 0] direction along the semiconductor's [1 1 0]. The semiconductor has r²SCAN's own lattice, and the contact is strained to fit it, by −2.4% both along that direction and across it. That leaves it under a mean compression of 6.2 GPa, which a relaxed film lacks. That stress raises a dopant's energy inside the contact by about 0.19 eV for each 5 Å³ that it adds, and does the opposite for one that shrinks the crystal. This orientation was picked because it fits a small cell, and needn't be the one in which a real film grows. The Si ends in a plane of 4 Si, with 2 bonds between those atoms. The next plane has 4 Si, and the one over it 8 Pt. The bonds from the semiconductor to the contact, up to 1.2 times the sum of the covalent radii, are 4 Si–Si of 2.35 Å. The slab has 30 Å of the semiconductor under 15 Å of the contact. The contact's far face is held on the strained crystal's sites, and is bare. Hydrogen closes every bond of the semiconductor's far face. The learned potential PET-MAD searched over where each crystal ends and how the two lie, with single atoms of Pt and Si added or removed, and r²SCAN relaxed 10 of its lowest structures. The lowest of those was taken. Short anneals with that potential then found no lower arrangement of the same atoms. The search may have missed a lower structure, and kept only abrupt ones, so any mixing or further reaction of the two crystals is left out. The structure wasn't compared with a measured one.", "definitions": "The segregation energy is that of the cell with As on the lowest site found at the interface, less that with it on the lowest found in one side's interior, both in place of Si. It is negative where the dopant prefers the interface, which reaches from about 4.1 Å under the boundary to 3.3 Å over it. The boundary is the height at which Si, below, meets Pt₂Si. The energies in sites count from that lowest site at the interface. Every cell is neutral and has one dopant, so in an interior too the dopants form a sheet. Its carriers can pass to the other side, 1 to 2 nm away, so that reference isn't a bulk crystal's at a set Fermi level. The shift is the doped cell's barrier for electrons less the clean cell's, from the electrostatic potential at the deep atoms of each side, so that it includes any band bending in the first 1 to 2 nm. The barrier for holes changes by as much the other way. A barrier lies between the Fermi level and a band edge of bulk Si, and is negative where the Fermi level is in that band. As was also tried in place of Pt or as an interstitial, with DFT only where the potential put that near the lowest. Sites that replace different atoms are compared at the chemical potentials that the crystals Si and Pt₂Si set.", "warnings": ["Some of these results are doubtful; see the notes after them."], "dopant_density_in_1e14_per_cm2": 1.69, "segregation_energy_eV": {"from the interior of Si": {"r2SCAN": -0.23, "HSE06": -0.3}, "from the interior of Pt₂Si": {"r2SCAN": -1.57, "HSE06": -1.45}}, "electron_barrier_shift_eV": {"r2SCAN": -0.18, "HSE06": -0.29}, "lowest_site_at_the_interface": {"relaxed_in": "r2SCAN", "place": "the first atomic layer of Si", "sort": "in place of Si", "height_over_the_boundary_A": -1.1, "neighbours": "4 Si at 2.43 to 2.50 Å", "replaces_atom": 82}, "partition_energy_eV": {"inside Pt₂Si less inside Si": {"r2SCAN": 1.34, "HSE06": 1.15}}, "barriers_eV": {"r2SCAN": {"clean": {"for electrons": 0.17, "for holes": 0.61}, "doped": {"for electrons": -0.01, "for holes": 0.79}}, "HSE06": {"clean": {"for electrons": 0.29, "for holes": 0.86}, "doped": {"for electrons": 0.0, "for holes": 1.15}}}, "at_a_lower_density_in_r2SCAN": {"dopant_density_in_1e14_per_cm2": 0.84, "segregation_energy_eV": {"from the interior of Si": -0.28, "from the interior of Pt₂Si": -1.64}, "electron_barrier_shift_eV": -0.21, "neighbours_at_the_interface": "4 Si at 2.42 to 2.50 Å"}, "sites": [{"relaxed_in": "r2SCAN", "place": "the interior of Si", "sort": "in place of Si", "height_over_the_boundary_A": -14.6, "neighbours": "4 Si at 2.44 Å", "replaces_atom": 54, "counts_as_the_interface": false, "energy_eV": {"r2SCAN": 0.23, "HSE06": 0.3}, "raises_the_upper_ends_levels_against_the_lowers_by_eV": {"r2SCAN": 0.21}}, {"relaxed_in": "r2SCAN", "place": "the seventh atomic layer of Si", "sort": "in place of Si", "height_over_the_boundary_A": -9.2, "neighbours": "4 Si at 2.43 Å", "replaces_atom": 58, "counts_as_the_interface": false, "energy_eV": {"r2SCAN": 0.22}, "raises_the_upper_ends_levels_against_the_lowers_by_eV": {"r2SCAN": 0.16}}, {"relaxed_in": "r2SCAN", "place": "the third atomic layer of Si", "sort": "in place of Si", "height_over_the_boundary_A": -3.9, "neighbours": "4 Si at 2.40 to 2.42 Å", "replaces_atom": 86, "counts_as_the_interface": true, "energy_eV": {"r2SCAN": 0.11, "HSE06": 0.14}, "electron_barrier_shift_eV": {"r2SCAN": -0.18, "HSE06": -0.29}}, {"relaxed_in": "r2SCAN", "place": "the second atomic layer of Si", "sort": "in place of Si", "height_over_the_boundary_A": -2.4, "neighbours": "4 Si at 2.41 to 2.48 Å", "replaces_atom": 81, "counts_as_the_interface": true, "energy_eV": {"r2SCAN": 0.1, "HSE06": 0.13}, "electron_barrier_shift_eV": {"r2SCAN": -0.19, "HSE06": -0.3}}, {"relaxed_in": "r2SCAN", "place": "the interface", "sort": "in place of Si", "height_over_the_boundary_A": -1.1, "neighbours": "4 Si at 2.42 to 2.56 Å", "replaces_atom": 82, "moved_off_that_site_A": 1.6, "largest_move_of_another_atom_A": 1.1, "counts_as_the_interface": true, "energy_eV": {"r2SCAN": 0.14}, "electron_barrier_shift_eV": {"r2SCAN": -0.18}}, {"relaxed_in": "r2SCAN", "place": "the first atomic layer of Si", "sort": "in place of Si", "height_over_the_boundary_A": -1.1, "neighbours": "4 Si at 2.43 to 2.50 Å", "replaces_atom": 82, "counts_as_the_interface": true, "energy_eV": {"r2SCAN": 0.0, "HSE06": 0.0}, "electron_barrier_shift_eV": {"r2SCAN": -0.18, "HSE06": -0.29}}, {"relaxed_in": "r2SCAN", "place": "the interior of Pt₂Si", "sort": "in place of Pt", "height_over_the_boundary_A": 8.8, "neighbours": "4 Si at 2.56 to 2.68 Å and 5 Pt at 2.69 to 2.84 Å", "replaces_atom": 125, "counts_as_the_interface": false, "energy_eV": {"r2SCAN": 1.57}}, {"relaxed_in": "r2SCAN", "place": "the interior of Pt₂Si", "sort": "in place of Si", "height_over_the_boundary_A": 10.2, "neighbours": "8 Pt at 2.52 to 2.54 Å", "replaces_atom": 140, "counts_as_the_interface": false, "energy_eV": {"r2SCAN": 1.57, "HSE06": 1.45}}], "change_in_an_electrons_potential_energy": {"about": "In r²SCAN, with the dopant on that lowest site: the median over the other atoms in slices of 4 Å, against the deep atoms of Si.", "height_over_the_boundary_A": [-30, -25, -21, -18, -15, -11, -6, -3, 2, 6, 10, 14, 16], "eV": [0.01, 0.01, 0.0, -0.01, -0.02, -0.06, -0.13, -0.19, 0.11, 0.17, 0.19, 0.17, 0.16]}, "structures": {"about": "Cartesian positions in Å, both relaxed in r²SCAN. The doped one has the lowest site at the interface, and began from PET-MAD's relaxed structure. Atoms count from 1.", "cell": [[7.6993, 0.0, 0.0], [0.0, 7.6993, 0.0], [0.0, 0.0, 61.5656]], "boundary_z": 38.73, "held_atoms": [1, 2, 9, 10, 17, 18, 25, 26, 33, 34, 35, 36, 37, 38, 39, 40, 131, 132, 134, 141, 142, 144, 151, 152, 154, 161, 162, 164], "clean": ["Si 3.554 3.857 7.873", "Si 3.902 5.782 9.159", "Si 5.823 1.932 10.519", "Si 5.786 3.857 11.879", "Si 0.012 0.007 13.241", "Si 0.014 1.933 14.602", "Si 1.939 5.781 15.964", "Si 1.939 0.008 17.325", "Si 3.554 0.007 7.873", "Si 3.902 1.932 9.159", "Si 5.823 5.782 10.519", "Si 5.786 0.007 11.880", "Si 0.012 3.857 13.240", "Si 0.014 5.782 14.602", "Si 1.939 1.933 15.964", "Si 1.939 3.857 17.327", "Si 7.404 3.857 7.874", "Si 0.053 5.782 9.159", "Si 1.973 1.932 10.519", "Si 1.937 3.857 11.879", "Si 3.861 0.007 13.241", "Si 3.864 1.933 14.602", "Si 5.789 5.781 15.964", "Si 5.789 0.008 17.325", "Si 7.404 0.008 7.873", "Si 0.053 1.932 9.159", "Si 1.973 5.782 10.519", "Si 1.937 0.007 11.880", "Si 3.861 3.857 13.240", "Si 3.864 5.782 14.602", "Si 5.789 1.933 15.964", "Si 5.789 3.857 17.327", "H 2.081 3.857 7.671", "H 4.121 3.857 6.500", "H 2.081 0.006 7.672", "H 4.120 0.007 6.500", "H 0.270 3.857 6.500", "H 5.930 3.857 7.672", "H 5.931 0.008 7.671", "H 0.271 0.008 6.500", "Si 3.864 3.857 18.689", "Si 3.864 5.784 20.050", "Si 5.789 1.930 21.412", "Si 5.789 3.857 22.768", "Si 0.015 0.008 24.143", "Si 0.015 1.940 25.497", "Si 1.940 5.771 26.859", "Si 1.940 0.008 28.198", "Si 3.865 3.858 29.614", "Si 3.864 0.008 18.686", "Si 3.864 1.931 20.050", "Si 5.789 5.785 21.411", "Si 5.789 0.008 22.779", "Si 0.015 3.858 24.128", "Si 0.015 5.775 25.497", "Si 1.940 1.944 26.859", "Si 1.940 3.858 28.243", "Si 3.865 0.008 29.550", "Si 0.014 3.857 18.689", "Si 0.015 5.784 20.050", "Si 1.940 1.930 21.412", "Si 1.940 3.857 22.768", "Si 3.864 0.008 24.143", "Si 3.865 1.940 25.497", "Si 5.789 5.771 26.859", "Si 5.790 0.008 28.198", "Si 0.015 3.857 29.614", "Si 0.015 0.008 18.686", "Si 0.015 1.931 20.050", "Si 1.939 5.785 21.412", "Si 1.940 0.008 22.779", "Si 3.865 3.857 24.128", "Si 3.865 5.774 25.497", "Si 5.790 1.944 26.859", "Si 5.790 3.857 28.243", "Si 0.015 0.008 29.550", "Si 3.865 5.817 30.943", "Si 5.790 1.885 32.304", "Si 5.790 3.858 33.565", "Si 0.015 0.008 35.160", "Si 0.015 2.047 36.388", "Si 1.940 5.076 37.621", "Si 3.865 1.898 30.943", "Si 5.790 5.830 32.304", "Si 5.790 0.008 33.762", "Si 0.015 3.858 34.889", "Si 0.015 5.670 36.389", "Si 1.940 2.640 37.621", "Pt 3.865 1.942 41.278", "Pt 1.940 0.008 41.186", "Si 1.940 2.001 39.883", "Pt 1.940 3.857 44.383", "Pt 0.015 1.922 44.335", "Si 0.015 3.857 42.878", "Pt 3.865 5.774 41.278", "Pt 1.940 3.858 41.383", "Si 1.940 5.714 39.883", "Pt 1.940 0.008 44.294", "Pt 0.015 5.792 44.334", "Si 0.015 0.008 42.795", "Si 0.015 5.817 30.943", "Si 1.940 1.885 32.305", "Si 1.940 3.858 33.565", "Si 3.865 0.008 35.160", "Si 3.865 2.046 36.388", "Si 5.790 5.077 37.621", "Si 0.016 1.898 30.943", "Si 1.940 5.831 32.304", "Si 1.940 0.008 33.763", "Si 3.865 3.858 34.889", "Si 3.865 5.670 36.388", "Si 5.790 2.640 37.621", "Pt 0.015 1.942 41.278", "Pt 5.789 0.008 41.186", "Si 5.790 2.001 39.883", "Pt 5.790 3.857 44.382", "Pt 3.865 1.922 44.335", "Si 3.865 3.857 42.878", "Pt 0.015 5.774 41.278", "Pt 5.789 3.858 41.383", "Si 5.789 5.714 39.883", "Pt 5.790 0.008 44.294", "Pt 3.865 5.792 44.334", "Si 3.865 0.008 42.795", "Pt 3.865 5.785 47.395", "Pt 1.940 3.857 47.384", "Si 1.940 5.806 45.875", "Pt 1.940 0.007 50.466", "Pt 0.015 5.782 50.455", "Si 0.015 0.007 48.942", "Pt 0.015 1.932 53.533", "Pt 5.790 0.007 53.533", "Si 5.790 1.941 52.008", "Si 3.866 3.856 55.066", "Pt 3.865 1.929 47.395", "Pt 1.940 0.007 47.409", "Si 1.940 1.908 45.875", "Pt 1.940 3.857 50.441", "Pt 0.015 1.932 50.455", "Si 0.015 3.857 48.928", "Pt 0.015 5.781 53.533", "Pt 5.790 3.857 53.533", "Si 5.790 5.773 52.008", "Si 3.866 0.006 55.066", "Pt 0.015 5.785 47.395", "Pt 5.790 3.857 47.384", "Si 5.790 5.806 45.875", "Pt 5.790 0.007 50.466", "Pt 3.865 5.782 50.455", "Si 3.865 0.007 48.942", "Pt 3.865 1.932 53.533", "Pt 1.940 0.007 53.533", "Si 1.940 1.941 52.008", "Si 0.016 3.856 55.066", "Pt 0.015 1.929 47.395", "Pt 5.790 0.007 47.409", "Si 5.790 1.908 45.875", "Pt 5.790 3.857 50.441", "Pt 3.865 1.932 50.455", "Si 3.865 3.857 48.928", "Pt 3.865 5.781 53.533", "Pt 1.940 3.857 53.533", "Si 1.940 5.773 52.008", "Si 0.016 0.006 55.066"], "doped": ["Si 3.554 3.857 7.841", "Si 3.902 5.782 9.126", "Si 5.823 1.930 10.485", "Si 5.786 3.855 11.844", "Si 0.011 0.004 13.205", "Si 0.014 1.929 14.566", "Si 1.939 5.777 15.927", "Si 1.939 0.002 17.287", "Si 3.554 0.007 7.840", "Si 3.902 1.932 9.126", "Si 5.823 5.780 10.485", "Si 5.786 0.005 11.845", "Si 0.011 3.854 13.205", "Si 0.014 5.778 14.566", "Si 1.939 1.928 15.927", "Si 1.939 3.852 17.289", "Si 7.404 3.857 7.841", "Si 0.053 5.782 9.126", "Si 1.973 1.930 10.485", "Si 1.936 3.855 11.844", "Si 3.861 0.004 13.205", "Si 3.864 1.929 14.566", "Si 5.789 5.777 15.927", "Si 5.788 0.002 17.287", "Si 7.404 0.008 7.840", "Si 0.053 1.932 9.126", "Si 1.973 5.781 10.485", "Si 1.936 0.006 11.845", "Si 3.861 3.854 13.205", "Si 3.864 5.778 14.566", "Si 5.789 1.928 15.927", "Si 5.788 3.852 17.289", "H 2.081 3.857 7.638", "H 4.121 3.857 6.468", "H 2.081 0.006 7.639", "H 4.120 0.007 6.467", "H 0.270 3.857 6.467", "H 5.930 3.857 7.639", "H 5.931 0.008 7.638", "H 0.271 0.008 6.467", "Si 3.864 3.851 18.650", "Si 3.864 5.777 20.010", "Si 5.789 1.922 21.371", "Si 5.789 3.849 22.727", "Si 0.014 -0.002 24.100", "Si 0.014 1.930 25.454", "Si 1.939 5.760 26.815", "Si 1.939 -0.004 28.155", "Si 3.865 3.845 29.569", "Si 3.864 0.001 18.647", "Si 3.864 1.924 20.010", "Si 5.789 5.776 21.371", "Si 5.789 -0.001 22.737", "Si 0.014 3.848 24.086", "Si 0.014 5.764 25.454", "Si 1.939 1.932 26.816", "Si 1.939 3.846 28.200", "Si 3.865 -0.006 29.505", "Si 0.014 3.851 18.650", "Si 0.014 5.777 20.010", "Si 1.939 1.922 21.371", "Si 1.939 3.849 22.727", "Si 3.864 -0.002 24.100", "Si 3.864 1.930 25.454", "Si 5.789 5.760 26.815", "Si 5.789 -0.004 28.153", "Si 0.014 3.845 29.570", "Si 0.014 0.001 18.647", "Si 0.014 1.924 20.010", "Si 1.939 5.777 21.371", "Si 1.939 -0.001 22.737", "Si 3.864 3.848 24.086", "Si 3.864 5.765 25.454", "Si 5.789 1.932 26.815", "Si 5.789 3.846 28.199", "Si 0.014 -0.005 29.506", "Si 3.865 5.803 30.899", "Si 5.789 1.867 32.261", "Si 5.789 3.841 33.522", "Si 0.022 0.008 35.117", "Si 0.001 2.038 36.362", "As 1.939 5.067 37.602", "Si 3.865 1.885 30.897", "Si 5.789 5.814 32.262", "Si 5.789 -0.012 33.723", "Si 0.019 3.829 34.841", "Si -0.036 5.651 36.313", "Si 1.940 2.563 37.601", "Pt 3.867 1.951 41.270", "Pt 1.940 0.024 41.192", "Si 1.940 2.010 39.886", "Pt 1.940 3.864 44.377", "Pt 0.016 1.930 44.337", "Si 0.012 3.861 42.880", "Pt 3.870 5.782 41.283", "Pt 1.940 3.863 41.383", "Si 1.940 5.734 39.937", "Pt 1.940 0.014 44.292", "Pt 0.016 5.799 44.332", "Si 0.014 0.020 42.801", "Si 0.014 5.803 30.899", "Si 1.939 1.872 32.255", "Si 1.940 3.843 33.516", "Si 3.857 0.009 35.117", "Si 3.878 2.038 36.362", "Si 5.789 5.058 37.631", "Si 0.013 1.885 30.898", "Si 1.939 5.818 32.259", "Si 1.940 -0.003 33.714", "Si 3.860 3.830 34.841", "Si 3.914 5.652 36.313", "Si 5.789 2.627 37.617", "Pt 0.013 1.951 41.270", "Pt 5.790 0.017 41.186", "Si 5.790 2.002 39.881", "Pt 5.790 3.865 44.383", "Pt 3.865 1.930 44.337", "Si 3.869 3.861 42.880", "Pt 0.010 5.783 41.283", "Pt 5.790 3.864 41.375", "Si 5.790 5.729 39.888", "Pt 5.790 0.014 44.296", "Pt 3.865 5.799 44.332", "Si 3.867 0.020 42.801", "Pt 3.865 5.790 47.400", "Pt 1.940 3.862 47.382", "Si 1.940 5.816 45.876", "Pt 1.940 0.010 50.473", "Pt 0.016 5.785 50.461", "Si 0.015 0.010 48.947", "Pt 0.016 1.932 53.533", "Pt 5.790 0.007 53.533", "Si 5.790 1.944 52.008", "Si 3.866 3.856 55.066", "Pt 3.865 1.933 47.399", "Pt 1.940 0.013 47.419", "Si 1.940 1.910 45.876", "Pt 1.940 3.859 50.443", "Pt 0.015 1.934 50.457", "Si 0.017 3.861 48.930", "Pt 0.016 5.781 53.533", "Pt 5.790 3.857 53.533", "Si 5.790 5.772 52.009", "Si 3.866 0.006 55.066", "Pt 0.015 5.790 47.400", "Pt 5.790 3.863 47.385", "Si 5.790 5.813 45.877", "Pt 5.790 0.010 50.470", "Pt 3.865 5.785 50.461", "Si 3.866 0.010 48.947", "Pt 3.865 1.932 53.533", "Pt 1.940 0.007 53.533", "Si 1.940 1.944 52.009", "Si 0.016 3.856 55.066", "Pt 0.016 1.933 47.399", "Pt 5.790 0.012 47.413", "Si 5.790 1.913 45.878", "Pt 5.790 3.859 50.439", "Pt 3.865 1.934 50.457", "Si 3.863 3.861 48.930", "Pt 3.865 5.781 53.533", "Pt 1.940 3.857 53.533", "Si 1.940 5.772 52.010", "Si 0.016 0.006 55.066"]}, "notes_on_the_results": {"warnings": ["In r²SCAN the Fermi level of the doped cell lies at or past a band edge of Si. Carriers then limit the shift, which depends on the method's gap and the slab's thickness.", "In HSE06 the Fermi level of the doped cell lies at or past a band edge of Si. Carriers then limit the shift, which depends on the method's gap and the slab's thickness.", "In r²SCAN the fit leaves Pt₂Si under a mean pressure of 6.2 GPa, which can move a misfitting dopant's energy there by tenths of an eV from a relaxed film's."]}, "run_times": ["r²SCAN relaxation in our DFT code, 24 runs (164 to 328 atoms): 172 to 596 s each on 16 vCPUs (AMD EPYC).", "search of the dopant's sites with the learned potential PET-MAD (164 atoms): 442 s on 16 vCPUs (Intel Xeon).", "r²SCAN single point in our DFT code, 26 runs (2 to 164 atoms): 3 to 779 s each on 16 vCPUs (AMD EPYC).", "HSE06 single point in our DFT code, 6 runs (164 atoms): 550 to 859 s each on 60 vCPUs (Intel Xeon).", "HSE06 single point in our DFT code, 6 runs (164 atoms): 354 to 549 s each on 32 vCPUs (AMD EPYC).", "r²SCAN relaxation in our DFT code, 3 runs (328 atoms): 295 to 311 s each on 32 vCPUs (AMD EPYC).", "r²SCAN single point in our DFT code, 4 runs (328 atoms): 191 to 407 s each on 32 vCPUs (AMD EPYC).", "r²SCAN band edges of a bulk crystal in our DFT code, 2 runs (2 atoms): 5 s each on 16 vCPUs (AMD EPYC).", "HSE06 band edges of a bulk crystal in our DFT code (2 atoms): 7 s on 16 vCPUs (AMD EPYC)."]}